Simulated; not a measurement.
{"formula": "Ce2NpN4", "space_group": "Pbam", "property": "band gap", "method": {"name": "HSE06, without phonons or spin–orbit coupling", "program": "dft"}, "notes": ["HSE06 exaggerates a metal's splitting of the spins, and can make a half-metal of one that really has no such gap, or no moments.", "The calculation keeps the crystal's symmetry, so it could miss a gap that needs orbitals or charges to order, or atoms to pair.", "The remaining notes are on the crystal's structure and ground state.", "r²SCAN leaves the 4f electron of trivalent Ce at the Fermi level, which can make an insulator a metal. A partly filled 4f shell has several states in r²SCAN, and a calculation can end in one that is up to 0.1 eV per atom above the lowest.", "A partly filled 5f shell has several states in r²SCAN, and a calculation can end in one that is up to 0.1 eV per atom above the lowest, with another gap and another ranking of the magnetic orders. In our tests, r²SCAN's volumes for metals with moments on uranium, plutonium or americium ran from 6% too small to 15% too large.", "The ground state's moments on neptunium are the spins alone, without the orbital moments that spin–orbit coupling brings. The real moments on neptunium, and their order, may be quite different, and in many such metals they vanish.", "DFT can miss strong correlation in the 5f bands of neptunium, so the real states at the Fermi level may be quite different.", "r²SCAN can give a metal moments that are too large, or that the real one lacks, and can choose the wrong order."], "caution": "Some of these results are doubtful; see the notes after them.", "structure": {"cell": {"a": 5.93, "b": 10.122, "c": 3.569}, "sites": [["Ce", "4g", 0.0595, 0.3258, 0], ["Np", "2b", 0, 0, 0.5], ["N", "4g", 0.2386, 0.0408, 0], ["N", "4h", 0.1445, 0.8128, 0.5]], "relaxed_in": "r²SCAN", "starting_structure": "a calculated one from the Alexandria database"}, "values": {"band_gap_eV": 0.0, "gap_of_one_spin_eV": 2.64}, "ground_state": {"method": "r²SCAN", "program": "dft", "energy_above_hull_meV_per_atom": 0, "band_gap_eV": 0.0, "band_gap_with_spin_orbit_eV": 0.0, "magnetic_order": "ferromagnetic"}, "notes_on_the_results": {"notes": ["It is a half-metal in HSE06: the minority spin has a gap of 2.64 eV, with the Fermi level about 1.6 eV above the gap's lower edge.", "In r²SCAN it is a half-metal too."], "on_the_method": {"known_error": "In our tests HSE06 and r²SCAN disagreed on which magnets are half-metals, as on Co₂MnSi and Co₂FeSi, and we have no test of one spin's gap against measurement."}}, "run_times": {"this_property": ["HSE06 single point with band energies, 4 runs (14 atoms, 72 k-points, bands at 11 k-points, spin-polarised): 11 to 20 min each on 16 vCPUs, summing to 61 min.", "PBEsol+U single point, 7 runs (14 atoms, 18 k-points, spin-polarised): 20 to 30 s each on 4 vCPUs, summing to 3.1 min.", "PBEsol+U search for the lowest filling of the orbitals (14 atoms, 18 k-points, spin-polarised, light settings): 48 s on 4 vCPUs (Intel Xeon).", "Together these used 17 vCPU-hours."]}}